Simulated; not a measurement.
{"formula": "MnAlSi", "space_group": "I4mm", "property": "point defect", "of": {"defect": "interstitial H"}, "method": {"name": "r²SCAN supercell at one k-point, searched from several starting structures in PBEsol, corrected for its size, and set against HSE06's band edges", "program": "VASP 6.6.1, with our DFT code for the band edges and the permittivity, and pydefect 0.10.1 for the correction", "known_error": "This sort of defect wasn't checked systematically, but donors' levels deeper than 0.1 eV were 0.4 eV from measured ones on average, and anion vacancies' 0.6 eV; formation energies were 0.5 eV off for Schottky and Frenkel pairs, nearly all in halides, and a like calculation of neutral oxygen vacancies was 0.8 eV off."}, "notes": ["Charges from +1 to −1 were calculated, in a supercell of 60 atoms whose images lie 9.5 Å apart. There, at one mean-value k-point, away from Γ, VASP relaxed 13 defect structures with PBEsol, and then, with r²SCAN, the best at each charge that the defect held. A relaxation stops, often at its first step in the second functional, once it is predicted to gain under 4 meV more in the first or 8 meV in the second, and that gain is counted. One that runs out of steps may have up to 50 meV left. The size correction (after Kumagai and Oba) uses a static permittivity of 37 to 43 by axis.", "H₂ is taken as no richer than at 1000 K and 1 bar, and all else is at 0 K.", "Only its likeliest places were calculated, so a lower one may have been missed. Only the nearest neighbours are listed, so longer bonds may be left out.", "The remaining notes are on the crystal's structure and ground state.", "In an intermetallic compound, boride, carbide or silicide of a transition metal, the gap in r²SCAN can be too wide as well as too narrow."], "caution": "Some of these results are doubtful; see the notes after them.", "values": {"host_band_gap_eV": 2.04, "stable_charges": [1, 0], "transition_levels": [{"charges": "+1/0", "above_valence_band_eV": 1.45, "below_conduction_band_eV": 0.6}], "formation_energy_with_fermi_level_at_valence_band_top_eV": {"+1": 0.42, "0": 1.86}, "formation_energy_with_fermi_level_in_mid_gap_eV": 1.44, "growth_for_these_energies": {"favours_the_defect": "most", "chemical_potentials_from_elements_at_0_K_eV": {"H": -0.71}, "in_equilibrium_with": ["H₂ gas at 1000 K and 1 bar"]}, "unpaired_electrons": {"+1": 0, "0": 1}, "capture_of_a_carrier": {"charge_before": 0, "captures": "hole", "zero_phonon_line_eV": 1.44, "relaxation_energy_eV": 0.11, "mean_phonon_energy_meV": null, "huang_rhys_factor": null, "classical_barrier_to_nonradiative_capture_eV": null, "emission_peak_if_radiative_eV": 1.33, "emission_width_at_300_K_eV": 0.18}}, "structure": {"cell": {"a": 2.998, "c": 7.925}, "sites": [["Mn", "2a", 0, 0, 0], ["Al", "2a", 0, 0, 0.3272], ["Si", "2a", 0, 0, 0.6419]], "relaxed_in": "r²SCAN", "starting_structure": "a calculated one from the Alexandria database"}, "ground_state": {"method": "r²SCAN", "program": "our DFT code", "energy_above_hull_meV_per_atom": 30, "magnetic_order": "none"}, "notes_on_the_results": {"notes": ["Aligned by the mean electrostatic potential, HSE06's valence-band top lies 0.72 eV below r²SCAN's, and its conduction-band bottom 0.46 eV above r²SCAN's, whose gap is 0.87 eV with the supercell's settings. Unless it is said below, a deep level stays put while those edges move, so its depth changes by that edge's shift.", "At a charge of +1, it has 2 Mn at 1.66 Å and 2 Al at 1.79 Å. At a charge of 0, with one unpaired electron and 70% of the atoms' spin on two Mn, it has 2 Mn at 1.65 Å and 2 Al at 1.81 Å.", "At a charge of 0 the defect can capture a hole from the valence-band top, which frees 1.44 eV. The atoms then move, by 0.6 amu^½ Å in mass-weighted distance, and give 0.11 eV to phonons, so the emission peaks at 1.33 eV. Of that relaxation, 0.05 eV is the correction for the cell's size, mostly for the ions' polarisation beyond it. The motion and its forces are only those within the cell. They relax too little within the cell for the phonons' energy to be told from noise, but by a classical estimate the band is 0.18 eV wide at half its height at 300 K. As it came, that energy is 57 meV, for a Huang–Rhys factor of 2.0, which is only for information. The two states' parabolas cross 3.9 eV up, which is the classical barrier to capture without light. Any error in HSE06's gap passes into these energies. With so little relaxation the barrier can't be told from noise either. In our tests in GaN, this method's emission peaks were 0.15 to 0.9 eV too low.", "The remaining notes are on the crystal's structure and ground state.", "The crystal lies 30 meV per atom above another structure of this formula, one from our own calculations in space group P4/nmm."]}, "run_times": {"this_property": ["Our DFT code, r²SCAN single point (3 atoms, 243 k-points): 5 s on 4 vCPUs (AMD EPYC).", "Our DFT code, HSE06 single point with band energies (3 atoms, 512 k-points, bands at 5 k-points): 7.5 min on 16 vCPUs (AMD EPYC).", "Our DFT code, r²SCAN single point with band energies (3 atoms, 512 k-points, bands at 4 k-points): 5 s on 4 vCPUs (AMD EPYC).", "Our DFT code, r²SCAN DFPT Γ-point phonons, permittivity and Born charges with their ground state (3 atoms, 800 k-points, further k-points of its own for the field's response): 6 s on 16 vCPUs (AMD EPYC).", "pydefect, finite-size charge corrections, 15 runs: 2 to 3 s each on 4 vCPUs, summing to 33 s.", "Its runs, timed or not, include those on the perfect crystal, and any on an element, but not those behind its hull of competing phases."]}}